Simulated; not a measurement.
{"series": "The ions of MoOₙ, in the gas", "what_changes": "the number of O ligands, n", "about": "These values are gathered from the members' own records, and the series may have further members that aren't given here. A pair of members is compared in the methods that have both. The methods disagree on it if two put it in opposite orders, each by more than any stated margin, and it's otherwise too close to tell if one is within that margin. Signs are counted likewise. A percentage is null where the mean size is within the margin. Agreement between methods doesn't show that they're right.", "quantities": [{"quantity": "the vertical ionisation energy, in eV", "methods_and_checks": ["Single points in PySCF, in a triple-zeta basis with diffuse functions (quadruple zeta for CCSD(T)), on ωB97X-D3(BJ) structures, with a shared spin–orbit shift and, unless the value is vertical, zero-point energy. A member may never have been made. The check that follows covers only the members that are marked as within it. On 24 measured vertical ionisation energies of transition metals' compounds (d⁰ and d¹⁰ halides and oxides, metallocenes and two carbonyls), ωB97M-V is off by a mean of 0.22 eV (2.3%), which passes the limit of 5% that was set beforehand, as do its trends."], "members": [{"member": "MoO", "note": "In the reference determinant of B2GP-PLYP-D3(BJ), MoO⁺ at the neutral's structure is a mixture of spins (⟨S²⟩ is 4.06, against 3.75 for a pure quartet), which makes B2GP-PLYP-D3(BJ) less sure.", "ωB97M-V": 7.65, "PBE0-D3(BJ)": 7.73, "r²SCAN-D4": 7.72, "B2GP-PLYP-D3(BJ)": 7.6, "CCSD(T)": 7.46}, {"member": "MoO2", "note": "In the reference determinant of B2GP-PLYP-D3(BJ), MoO2⁺ at the neutral's structure is a mixture of spins (⟨S²⟩ is 1.34, against 0.75 for a pure doublet), which makes B2GP-PLYP-D3(BJ) less sure.", "ωB97M-V": 8.78, "PBE0-D3(BJ)": 8.85, "r²SCAN-D4": 8.77, "B2GP-PLYP-D3(BJ)": 9.39, "CCSD(T)": 8.55}, {"member": "MoO3", "note": "In the reference determinant of CCSD(T), MoO3⁺ at the neutral's structure is a mixture of spins (⟨S²⟩ is 0.93, against 0.75 for a pure doublet), which makes CCSD(T) and B2GP-PLYP-D3(BJ) less sure.", "ωB97M-V": 11.51, "PBE0-D3(BJ)": 11.37, "r²SCAN-D4": 11.27, "B2GP-PLYP-D3(BJ)": 12.0, "CCSD(T)": 11.51}], "agreement": {"margin": 0.05, "all methods": {"on_each_member's_sign": {"agree": 3, "disagree": 0}, "on_each_pair's_order": {"agree": 3, "disagree": 0}}, "PBE0-D3(BJ) against ωB97M-V": {"on_each_member's_sign": {"agree": 3, "disagree": 0}, "on_each_pair's_order": {"agree": 3, "disagree": 0}, "mean_difference": 0.00333, "mean_absolute_difference_as_percent_of_the_mean_size": 1.0, "mean_absolute_difference_in_changes_between_members_as_percent_of_their_mean_size": 5.7}, "r²SCAN-D4 against ωB97M-V": {"on_each_member's_sign": {"agree": 3, "disagree": 0}, "on_each_pair's_order": {"agree": 3, "disagree": 0}, "mean_difference": -0.06, "mean_absolute_difference_as_percent_of_the_mean_size": 1.1, "mean_absolute_difference_in_changes_between_members_as_percent_of_their_mean_size": 8.0}, "B2GP-PLYP-D3(BJ) against ωB97M-V": {"on_each_member's_sign": {"agree": 3, "disagree": 0}, "on_each_pair's_order": {"agree": 3, "disagree": 0}, "mean_difference": 0.35, "mean_absolute_difference_as_percent_of_the_mean_size": 4.1, "mean_absolute_difference_in_changes_between_members_as_percent_of_their_mean_size": 17.1}, "CCSD(T) against ωB97M-V": {"on_each_member's_sign": {"agree": 3, "disagree": 0}, "on_each_pair's_order": {"agree": 3, "disagree": 0}, "mean_difference": -0.14, "mean_absolute_difference_as_percent_of_the_mean_size": 1.5, "mean_absolute_difference_in_changes_between_members_as_percent_of_their_mean_size": 6.0}}}, {"quantity": "the adiabatic ionisation energy, in eV", "methods_and_checks": ["Single points in PySCF, in a triple-zeta basis with diffuse functions (quadruple zeta for CCSD(T)), on ωB97X-D3(BJ) structures, with a shared spin–orbit shift and, unless the value is vertical, zero-point energy. A member may never have been made. Each ion has the lowest form that any start reached. Other isomers weren't searched for, and may lie lower. The check that follows covers only the members that are marked as within it. On 23 measured adiabatic ionisation energies of transition metals' compounds (small oxides, carbonyls, Cp compounds and three monofluorides), ωB97M-V is off by a mean of 0.22 eV (2.9%), which passes the limit of 5% that was set beforehand, as do its trends."], "members": [{"member": "MoO", "note": "It's within the check. The methods disagree on the spin of MoO⁺: the doublet is lower in ωB97M-V, by up to 0.10 eV. The relaxed MoO⁺ is taken as the quartet in every method.", "ωB97M-V": 7.53, "PBE0-D3(BJ)": 7.63, "r²SCAN-D4": 7.67, "B2GP-PLYP-D3(BJ)": 7.39, "CCSD(T)": 7.41}, {"member": "MoO2", "note": "It's within the check. In the reference determinant of B2GP-PLYP-D3(BJ), MoO2⁺ is a mixture of spins (⟨S²⟩ is 0.91, against 0.75 for a pure doublet), which makes B2GP-PLYP-D3(BJ) less sure.", "ωB97M-V": 8.63, "PBE0-D3(BJ)": 8.69, "r²SCAN-D4": 8.65, "B2GP-PLYP-D3(BJ)": 8.6, "CCSD(T)": 8.46}, {"member": "MoO3", "note": "It's within the check.", "ωB97M-V": 11.0, "PBE0-D3(BJ)": 10.93, "r²SCAN-D4": 10.89, "B2GP-PLYP-D3(BJ)": 11.19, "CCSD(T)": 11.08}], "agreement": {"margin": 0.05, "all methods": {"on_each_member's_sign": {"agree": 3, "disagree": 0}, "on_each_pair's_order": {"agree": 3, "disagree": 0}}, "PBE0-D3(BJ) against ωB97M-V": {"on_each_member's_sign": {"agree": 3, "disagree": 0}, "on_each_pair's_order": {"agree": 3, "disagree": 0}, "mean_difference": 0.03, "mean_absolute_difference_as_percent_of_the_mean_size": 0.8, "mean_absolute_difference_in_changes_between_members_as_percent_of_their_mean_size": 4.9}, "r²SCAN-D4 against ωB97M-V": {"on_each_member's_sign": {"agree": 3, "disagree": 0}, "on_each_pair's_order": {"agree": 3, "disagree": 0}, "mean_difference": 0.0167, "mean_absolute_difference_as_percent_of_the_mean_size": 1.0, "mean_absolute_difference_in_changes_between_members_as_percent_of_their_mean_size": 7.2}, "B2GP-PLYP-D3(BJ) against ωB97M-V": {"on_each_member's_sign": {"agree": 3, "disagree": 0}, "on_each_pair's_order": {"agree": 3, "disagree": 0}, "mean_difference": 0.00667, "mean_absolute_difference_as_percent_of_the_mean_size": 1.3, "mean_absolute_difference_in_changes_between_members_as_percent_of_their_mean_size": 9.5}, "CCSD(T) against ωB97M-V": {"on_each_member's_sign": {"agree": 3, "disagree": 0}, "on_each_pair's_order": {"agree": 3, "disagree": 0}, "mean_difference": -0.07, "mean_absolute_difference_as_percent_of_the_mean_size": 1.4, "mean_absolute_difference_in_changes_between_members_as_percent_of_their_mean_size": 7.2}}}, {"quantity": "the adiabatic electron affinity, in eV", "methods_and_checks": ["Single points in PySCF, in a triple-zeta basis with diffuse functions (quadruple zeta for CCSD(T)), on ωB97X-D3(BJ) structures, with a shared spin–orbit shift and, unless the value is vertical, zero-point energy. A member may never have been made. Each ion has the lowest form that any start reached. Other isomers weren't searched for, and may lie lower. The check that follows covers only the members that are marked as within it. On 36 measured adiabatic electron affinities of transition metals' compounds (mostly oxides and carbonyls, with only two halides), ωB97M-V is off by a mean of 0.20 eV (9.8%), which passes the limit of 12% that was set beforehand, as do its trends."], "members": [{"member": "MoO", "note": "It's within the check. The methods disagree on the spin of MoO⁻: the sextet is lower in PBE0-D3(BJ) and r²SCAN-D4, by up to 0.23 eV. The relaxed MoO⁻ is taken as the quartet in every method.", "ωB97M-V": 1.18, "PBE0-D3(BJ)": 0.92, "r²SCAN-D4": 0.88, "B2GP-PLYP-D3(BJ)": 1.05, "CCSD(T)": 1.24}, {"member": "MoO2", "note": "It's within the check.", "ωB97M-V": 2.09, "PBE0-D3(BJ)": 2.06, "r²SCAN-D4": 1.97, "B2GP-PLYP-D3(BJ)": 1.87, "CCSD(T)": 2.07}, {"member": "MoO3", "note": "It's within the check.", "ωB97M-V": 3.24, "PBE0-D3(BJ)": 3.14, "r²SCAN-D4": 3.04, "B2GP-PLYP-D3(BJ)": 2.91, "CCSD(T)": 3.13}], "agreement": {"margin": 0.05, "all methods": {"on_each_member's_sign": {"agree": 3, "disagree": 0}, "on_each_pair's_order": {"agree": 3, "disagree": 0}}, "PBE0-D3(BJ) against ωB97M-V": {"on_each_member's_sign": {"agree": 3, "disagree": 0}, "on_each_pair's_order": {"agree": 3, "disagree": 0}, "mean_difference": -0.13, "mean_absolute_difference_as_percent_of_the_mean_size": 6.0, "mean_absolute_difference_in_changes_between_members_as_percent_of_their_mean_size": 11.2}, "r²SCAN-D4 against ωB97M-V": {"on_each_member's_sign": {"agree": 3, "disagree": 0}, "on_each_pair's_order": {"agree": 3, "disagree": 0}, "mean_difference": -0.207, "mean_absolute_difference_as_percent_of_the_mean_size": 9.5, "mean_absolute_difference_in_changes_between_members_as_percent_of_their_mean_size": 8.7}, "B2GP-PLYP-D3(BJ) against ωB97M-V": {"on_each_member's_sign": {"agree": 3, "disagree": 0}, "on_each_pair's_order": {"agree": 3, "disagree": 0}, "mean_difference": -0.227, "mean_absolute_difference_as_percent_of_the_mean_size": 10.4, "mean_absolute_difference_in_changes_between_members_as_percent_of_their_mean_size": 9.7}, "CCSD(T) against ωB97M-V": {"on_each_member's_sign": {"agree": 3, "disagree": 0}, "on_each_pair's_order": {"agree": 3, "disagree": 0}, "mean_difference": -0.0233, "mean_absolute_difference_as_percent_of_the_mean_size": 2.9, "mean_absolute_difference_in_changes_between_members_as_percent_of_their_mean_size": 8.3}}}, {"quantity": "the peak of the total cross section for ionisation by electrons, in Å²", "methods_and_checks": ["The binary-encounter-Bethe (BEB) model, on PySCF's Hartree–Fock orbitals with its threshold moved to DFT's ionisation energy, or on G₀W₀'s levels from ωB97X-D3(BJ). Both have core potentials beyond Ne. On 1 measured peak cross section of a transition metal's compound, BEB on Hartree–Fock's levels is off by 0.30 Å² (2.0%), but that is too few to judge."], "members": [{"member": "MoO", "BEB on Hartree–Fock's levels": 6.78, "BEB on G₀W₀'s levels": 7.77}, {"member": "MoO2", "BEB on Hartree–Fock's levels": 7.2, "BEB on G₀W₀'s levels": 8.56}, {"member": "MoO3", "BEB on Hartree–Fock's levels": 8.0, "BEB on G₀W₀'s levels": 9.28}], "agreement": {"BEB on G₀W₀'s levels against BEB on Hartree–Fock's levels": {"on_each_member's_sign": {"agree": 3, "disagree": 0}, "on_each_pair's_order": {"agree": 3, "disagree": 0}, "mean_difference": 1.21, "mean_absolute_difference_as_percent_of_the_mean_size": 16.5, "mean_absolute_difference_in_changes_between_members_as_percent_of_their_mean_size": 30.3}}}, {"quantity": "the mean static electronic polarisability, in Å³", "methods_and_checks": ["ωB97M-V without its VV10 term, in PySCF, with all electrons in x2c-TZVPPall and diffuse functions. The polarisability is the electronic part alone, from the dipole in small static fields. The check that follows covers only the members that are marked as within it. On 16 measured polarisabilities (of hydrides, halides, three metallocenes and OsO4), ωB97M-V is off by a mean of 0.31 Å³ (3.6%), which passes the limit of 6% that was set beforehand, as do its trends."], "members": [{"member": "MoO", "ωB97M-V": 10.3}, {"member": "MoO2", "ωB97M-V": 7.73}, {"member": "MoO3", "ωB97M-V": 6.45}]}]}